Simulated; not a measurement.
{"material": "amorphous Cu₆₃N₁₆Ti₁₄Ni₇", "nominal_atomic_percent": {"Cu": 63.0, "N": 16.0, "Ni": 7.0, "Ti": 14.0}, "how_its_cells_were_made": "The learned potential PET-MAD-S 1.6 cooled 6 melts of about 100 atoms (starting temperature 2800 to 2900 K) at 61 to 190 K/ps, with its pressure corrected to DFT's, to 45% of their starting temperature, and then to 300 K in a few ps. VASP, in r²SCAN at one k-point, without spin, then relaxed each glass's atoms and volume at 0 K. Springs keep nitrogen atoms from pairing while a cell is hot, so a real melt might lose that nitrogen as gas. So fast a quench leaves more disorder than a real glass has, and the composition may really crystallise or unmix.", "caution": "Some of these results are doubtful; see the notes after them.", "cell": "Number 3 of 6. One cell's values scatter about the glass's.", "atoms_in_the_cell": {"Cu": 62, "N": 16, "Ni": 7, "Ti": 14}, "structure": {"method": "A learned potential's quench, relaxed in r²SCAN by VASP.", "cubic_cell_side_angstrom": 10.517, "positions_angstrom": {"Cu": [[5.48, 1.52, 1.57], [0.83, 7.83, 6.02], [2.46, 1.83, 5.07], [7.33, 4.17, 3.79], [6.97, 2.93, 6.16], [4.48, 6.8, 8.66], [5.5, 3.0, 8.14], [1.32, 8.06, 8.36], [4.75, 2.1, 5.8], [2.31, 7.88, 3.97], [4.06, 10.5, 6.55], [1.47, 5.71, 5.07], [9.74, 9.54, 4.87], [3.26, 8.27, 6.94], [3.39, 4.14, 6.32], [8.21, 0.87, 5.71], [2.91, 3.99, 3.84], [9.37, 3.27, 6.4], [9.33, 4.16, 2.5], [6.24, 0.81, 7.36], [9.61, 5.12, 4.76], [7.67, 5.24, 6.11], [8.15, 6.32, 2.86], [2.92, 2.1, 7.5], [3.32, 8.65, 9.59], [10.24, 7.31, 3.87], [3.1, 4.38, 1.33], [1.12, 3.86, 6.75], [0.46, 1.88, 8.01], [2.56, 6.27, 10.16], [0.16, 1.35, 5.65], [1.81, 10.01, 5.74], [7.9, 3.97, 8.21], [4.71, 8.4, 4.13], [4.14, 5.92, 3.11], [6.31, 1.86, 3.94], [4.12, 0.35, 4.02], [6.16, 10.15, 5.17], [8.13, 0.26, 3.35], [3.49, 7.61, 1.59], [5.47, 5.26, 7.08], [2.14, 10.35, 8.19], [5.15, 3.67, 2.53], [7.51, 8.41, 4.14], [4.88, 5.92, 0.65], [8.47, 1.55, 8.03], [6.25, 6.32, 4.44], [7.72, 2.36, 1.99], [0.66, 3.37, 4.32], [2.29, 6.01, 7.45], [5.99, 7.41, 2.29], [8.96, 2.44, 4.11], [3.82, 6.39, 5.42], [6.87, 7.03, 8.39], [10.36, 10.03, 7.28], [6.16, 4.98, 9.48], [3.48, 4.41, 8.85], [6.01, 9.88, 2.61], [7.05, 4.62, 1.24], [5.52, 8.4, 0.05], [5.7, 7.71, 6.27], [5.22, 4.23, 4.85]], "N": [[10.29, 9.53, 0.3], [5.51, 10.38, 0.51], [8.65, 7.48, 7.7], [9.32, 4.78, 9.26], [0.14, 4.47, 1.14], [10.46, 7.21, 1.9], [8.65, 10.15, 8.5], [7.83, 8.66, 0.23], [1.6, 1.26, 1.77], [9.93, 10.24, 2.81], [8.44, 1.52, 0.37], [0.22, 7.06, 9.57], [2.2, 9.02, 2.26], [2.87, 0.03, 10.14], [0.4, 1.88, 9.89], [3.82, 2.47, 9.27]], "Ni": [[1.06, 3.07, 1.91], [8.92, 7.27, 5.84], [7.41, 6.86, 0.41], [7.08, 2.57, 10.06], [5.42, 9.15, 8.09], [4.84, 3.31, 0.1], [3.21, 1.99, 2.49]], "Ti": [[9.6, 3.21, 10.36], [7.39, 10.49, 10.15], [9.29, 8.54, 9.38], [1.12, 8.25, 0.66], [1.13, 5.66, 2.4], [3.6, 10.19, 1.38], [10.2, 0.78, 1.01], [7.79, 9.17, 7.08], [4.61, 0.66, 9.4], [2.23, 1.89, 10.42], [9.99, 6.03, 7.98], [9.71, 5.95, 0.33], [9.05, 8.72, 1.82], [1.28, 10.47, 3.2]]}}, "density": {"method": "The volume that VASP's r²SCAN gave after the learned potential's quench.", "known_error": "Against 31 measured amorphous metals it was 3% high on average, and its root-mean-square error in a change was 9%.", "g_per_cm3": 7.49}, "resistivity": {"method": "Calculated by the Kubo–Greenwood formula, in r²SCAN without spin, by our plane-wave PAW DFT code, at 500 eV on a shifted 3×3×3 mesh. The formula's delta function is broadened to a half-width of 0.1 eV at 1/e of its height. The conductivity is averaged over the axes. The structure is VASP's relaxed one, with no thermal motion, so the temperature enters only by the Fermi function. Spin–orbit coupling, localisation beyond the cell, and a real sample's impurities, voids and surfaces are left out.", "known_error": "It narrowly missed our bar on 93 measured amorphous metals with under 40% of Mn, Fe and Co. It was about 10% low on average, and the root-mean-square error of the logarithm was 26% (32% among films), against 53% for one constant. By a split made afterwards, the 71 that are based on transition metals give 21% against 28%, with 83% of clearly different pairs in the right order, where our bar is 85%. All ten that measure over 300 µΩ cm came out at 0.4 to 0.7 of that. Only one of the 93 held nitrogen, and none was a boride or phosphide of an early transition metal.", "at_300_k_microohm_cm": 124.0, "at_other_broadenings_microohm_cm": {"0.05 eV": 148.0, "0.2 eV": 129.0, "0.4 eV": 141.0}, "notes_on_the_results": {"cautions": ["Among the checked alloys that were calculated at 100 to 200 µΩ cm, one constant did as well as this method (22%), so a small difference from another such alloy may not be real."]}}, "density_of_states": {"method": "Our sums over the same levels, in r²SCAN without spin, by our plane-wave PAW DFT code, each broadened by exp(−x²/s²) with s = 0.15 eV, and counting both spins.", "known_error": "It wasn't checked against measurements. A measured Sommerfeld coefficient is larger than the bare one, by the electrons' coupling to vibrations and spins.", "at_the_fermi_level_per_ev_and_atom": 0.39}, "notes_on_the_results": {"caution": ["Some or all of this alloy's cells have partly unmixed, into domains about as wide as a cell. So the values can depend on the cell's size, and needn't be a uniform glass's."]}, "run_times": ["r²SCAN ground state and Kubo–Greenwood sums in our DFT code (99 atoms): 219 s on 16 vCPUs (AMD EPYC)."]}